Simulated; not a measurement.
{"formula": "Sr2GdCu2NbO8", "space_group": "I4/mcm", "property": "dielectric response", "method": {"name": "r²SCAN finite displacements for the vibrations and the Born charges, by forces and Berry phases, and HSE06 perturbation theory for the electronic permittivity, at 0 K, in its magnetic order and averaged over that order's domains", "program": "dft", "known_error": "In our tests of this method on magnetic insulators in which HSE06 gave a value, most of them with a U, the electronic permittivity was typically 5% from the measured one (12 crystals, whose mean errors reached 10%), and the static one typically 7% (15, many measured at room temperature, whose mean errors reached 21%)."}, "notes": ["Perturbation theory here doesn't take r²SCAN with spin, so the electronic permittivity is HSE06's, on the same structure.", "The indices and the reflectance, at normal incidence, hold well below the gap and above the vibrations, and the polarisability is by Clausius and Mossotti's relation. A single permittivity is a mean over directions, and the single index and the reflectance follow from the mean electronic permittivity. The principal indices are listed lowest first, and the birefringence is their spread.", "Tensors have x along a and y in the plane of a and b, and a Born tensor is that of the atom at its site's listed position, with a row for each direction of the field. An element's sites are numbered in the structure's order.", "The listed frequencies are harmonic, at Γ and transverse, with each degenerate set given once, and a negative one is imaginary. Stability away from Γ wasn't calculated.", "The remaining notes are on the crystal's structure and ground state.", "r²SCAN can choose the wrong magnetic order, or give one to a crystal that really has none."], "caution": "Some of these results are doubtful; see the notes after them.", "structure": {"cell": {"a": 5.459, "c": 23.273}, "sites": [["Sr", "8g", 0, 0.5, 0.1], ["Gd", "4b", 0, 0.5, 0.25], ["Cu", "8f", 0, 0, 0.1803], ["Nb", "4c", 0, 0, 0], ["O", "8f", 0, 0, 0.0838], ["O", "8h", 0.183, 0.683, 0], ["O", "16l", 0.2454, 0.7454, 0.3138]], "relaxed_in": "r²SCAN", "starting_structure": "a calculated one from the Open Quantum Materials Database"}, "values": {"static_permittivity": null, "electronic_permittivity": 4.78, "ionic_permittivity": null, "refractive_index": 2.19, "principal_refractive_indices": [2.079, 2.237, 2.237], "birefringence": 0.158, "reflectance_below_the_gap": 0.138, "electronic_polarisability_Å3_per_formula_unit": 23.1, "static_permittivity_tensor": null, "electronic_permittivity_tensor": [[5.0, 0, 0], [0, 5.0, 0], [0, 0, 4.32]], "born_charges_e": [{"site": "Sr", "mean": 2.65, "tensor": [[2.5, 0.1, 0], [0.1, 2.5, 0], [0, 0, 2.94]]}, {"site": "Gd", "mean": 3.88, "tensor": [[4.02, 0, 0], [0, 4.02, 0], [0, 0, 3.61]]}, {"site": "Cu", "mean": 2.0, "tensor": [[2.36, 0.03, 0], [-0.03, 2.36, 0], [0, 0, 1.3]]}, {"site": "Nb", "mean": 7.65, "tensor": [[8.08, -1.12, 0], [1.12, 8.08, 0], [0, 0, 6.8]]}, {"site": "O1", "mean": -2.77, "tensor": [[-1.95, 0.09, 0], [-0.09, -1.95, 0], [0, 0, -4.41]]}, {"site": "O2", "mean": -3.09, "tensor": [[-3.9, 2.13, 0], [2.13, -3.9, 0], [0, 0, -1.46]]}, {"site": "O3", "mean": -2.28, "tensor": [[-2.52, 0.42, -0.03], [0.42, -2.52, -0.03], [-0.02, -0.02, -1.79]]}], "infrared_active_frequencies_cm-1": [-82, 74, 104, 116, 130, 137, 150, 154, 182, 193, 221, 278, 288, 303, 331, 382, 434, 524, 595, 623], "permittivity_that_each_adds": null, "other_optical_frequencies_cm-1": [71, 82, 82, 93, 117, 126, 131, 143, 145, 147, 156, 166, 167, 188, 243, 272, 281, 294, 295, 309, 315, 365, 409, 419, 425, 438, 438, 454, 505, 516, 554, 586, 592, 619, 622, 709, 857], "highest_polar_longitudinal_frequency_cm-1": 754}, "ground_state": {"method": "r²SCAN", "program": "dft", "energy_above_hull_meV_per_atom": 2, "magnetic_order": "antiferromagnetic", "kind_of_order_is_decided_in_this_method": false}, "notes_on_the_results": {"notes": ["The static permittivity is too unsure to count as a result. A vibration at Γ is imaginary, at 82i cm⁻¹, so in r²SCAN the crystal would distort, unless zero-point motion or heat holds it. The ions' response holds only at a minimum. Moving the atoms along the vibration at 82i cm⁻¹ would lower the space group to Ima2 or Fmm2, or further, depending on how its components are combined. From the electrons and the real vibrations alone, the static permittivity would be 27.5 in the plane of a and b and 23.1 along c, with a mean of 26.0. That leaves out a polar vibration that came out imaginary or at zero, so a real crystal's value may be far higher for a field along that vibration's dipole.", "The lowest optical vibration's kinetic energy is 53% Nb and 41% O, and the highest one's 100% O.", "By site, the lowest vibration's kinetic energy is 53% Nb, 30% O1 and 10% O2.", "Where the gap without exact exchange is narrow or closed, as it is here, HSE06's electronic permittivity can be far off.", "Whether it has a gap depends on its magnetic state, since it is a metal in at least one other that was tried.", "The structure's symmetry forbids piezoelectricity.", "For comparison, the crystal was relaxed again and calculated wholly in PBEsol, with a U of 7 eV on Cu. Its volume there is 0.7% smaller. Its gap on the k-mesh is then 1.04 eV. That gives a mean electronic permittivity of 6.46 and no firm static one, with the lowest vibration at 81i cm⁻¹. That relaxation, and any run in PBEsol with phonons or Berry phases, count in this record's times, but not in its values.", "The remaining notes are on the crystal's structure and ground state.", "The magnetic order is undecided, since the lowest states are too close to rank with confidence.", "Without a U, the gap in r²SCAN of a compound with moments on an open d shell can be several times too narrow."]}, "run_times": {"this_property": ["r²SCAN finite-difference Γ-point phonons with their ground state (28 atoms, 64 k-points, spin-polarised): 20 min on 16 vCPUs (AMD EPYC).", "r²SCAN single point with Berry-phase polarisation, 23 runs (28 atoms, 7×7×7 k-mesh, spin-polarised): 82 s to 4.9 min each on 16 vCPUs (AMD EPYC), summing to 86 min.", "HSE06 single point (28 atoms, 25 k-points, spin-polarised): 1.9 min on 16 vCPUs (AMD EPYC).", "HSE06 DFPT permittivity and Born charges with their ground state (28 atoms, 25 k-points, further k-points of its own for the field's response, spin-polarised): 15 min on 32 vCPUs (AMD EPYC).", "PBEsol+U single point, 2 runs (28 atoms, 25 k-points, spin-polarised): 28 to 31 s each on 4 vCPUs (AMD EPYC).", "PBEsol+U single point (28 atoms, 147 k-points, spin-polarised): 34 s on 16 vCPUs (AMD EPYC).", "PBEsol+U search for the lowest filling of the orbitals (28 atoms, 9 k-points, spin-polarised, light settings): 22 s on 4 vCPUs (AMD EPYC).", "PBEsol+U relaxation (28 atoms, 25 k-points, spin-polarised, 7 steps): 28 s on 16 vCPUs (AMD EPYC).", "PBEsol+U single point with band energies, 2 runs (28 atoms, 147 k-points, spin-polarised): 39 s (bands at 26 k-points) and 52 s (bands at 42 k-points) on 16 vCPUs (AMD EPYC).", "PBEsol+U DFPT Γ-point phonons, permittivity and Born charges with their ground state (28 atoms, 64 k-points, further k-points of its own for the field's response, spin-polarised): 6.4 min on 16 vCPUs (AMD EPYC).", "Together these used 39 vCPU-hours."]}}